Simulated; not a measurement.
{"formula": "SiP2", "space_group": "Pa-3", "property": "relaxed structure and ground state", "method": {"name": "optB86b-vdW", "program": "VASP 6.6.1", "in_general": "The crystal is relaxed with density functional theory in VASP, a plane-wave PAW code, using optB86b-vdW, a nonlocal van der Waals functional, with spin. DFT starts from a learned potential's guess (PET-MAD or PET-OMat) where that lies near the starting structure, and from the starting structure too where the guess goes far. A few collinear magnetic orders are tried wherever a moment survives, and the relaxation keeps the starting symmetry unless such an order lowers it. All this is at 0 K, for perfectly ordered crystals, without zero-point energy, spin–orbit coupling or a Hubbard U. VASP gives the energies, forces and stresses, and our own optimiser moves the atoms and the cell, with the stress corrected for the finite cutoff."}, "structure": {"cell": {"a": 5.736}, "sites": [["Si", "4a", 0, 0, 0], ["P", "8c", 0.3908, 0.3908, 0.3908]], "relaxed_in": "optB86b-vdW", "starting_structure": "a measured one from the Crystallography Open Database", "before_relaxation": {"space_group": "Pa-3", "cell": {"a": 5.691}, "sites": [["Si", "4a", 0, 0, 0], ["P", "8c", 0.3906, 0.3906, 0.3906]]}}, "values": {"volume_Å3_per_atom": 15.73, "density_g_per_cm3": 3.17, "formation_energy_eV_per_atom": -0.164, "band_gap_eV": 0.0, "magnetic_order": "none"}, "measured": ["Measured at an unlisted temperature: a = 5.691 Å (Zeitschrift für Kristallographie 167, 1, 1984; COD 8104412). The relaxed volume is 2.4% larger. In the measured cell, the relaxed fractional coordinates put every atom within 0.01 Å of its measured place."], "notes_on_the_results": {"notes": ["Relaxed SiP₂: space group Pa-3, 12 atoms in the primitive cell, 15.73 Å³ per atom, 3.17 g/cm³", "Neighbours: Si has 6 P at 2.41 Å [SiP₆ octahedron, angles 86 to 94°]. P has 1 P at 2.17 Å and 3 Si at 2.41 Å.", "Formation energy: −0.164 eV per atom, from Si (space group Fd-3m) and black P (space group Cmce; measured enthalpies start from red P or else from white P, which lies higher).", "Magnetism: no moments survive from a start with parallel spins.", "Band gap (optB86b-vdW): none, so it is a metal. Its electrons could fill whole bands, but these overlap the next by at least 0.75 eV. The density of states at the Fermi level, averaged over about 0.1 eV, is 0.14 per eV per atom."]}, "run_times": {"this_calculation": ["VASP, optB86b-vdW single point, 2 runs (12 atoms): 18 s (32 k-points, spin-polarised, light settings) and 36 s (250 k-points) on 16 vCPUs (AMD EPYC).", "The learned potential PET-OMat, finite-difference Hessian to precondition DFT's relaxation (12 atoms): 12 s on 4 vCPUs (AMD EPYC).", "VASP, optB86b-vdW relaxation (12 atoms, 108 k-points, 3 steps): 40 s on 16 vCPUs (Intel Xeon).", "VASP, optB86b-vdW single point with band energies (12 atoms, 250 k-points, bands at 65 k-points): 41 s on 16 vCPUs (AMD EPYC).", "Together these used 37 vCPU-minutes."]}}